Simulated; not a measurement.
{"formula": "CeCuSn", "space_group": "P6_3mc", "property": "band gap", "method": {"name": "HSE06, without phonons or spin–orbit coupling", "program": "dft", "known_error": "In our tests HSE06 closed several narrow gaps, of up to 0.3 eV, and an optical one of 0.75 eV. A zero can also be false where the real crystal has a lower symmetry."}, "notes": ["The remaining notes are on the crystal's structure and ground state.", "r²SCAN leaves the 4f electron of trivalent Ce at the Fermi level, which can make an insulator a metal. A partly filled 4f shell has several states in r²SCAN, and a calculation can end in one that is up to 0.1 eV per atom above the lowest.", "r²SCAN can give a metal moments that are too large, or that the real one lacks, and can choose the wrong order."], "structure": {"cell": {"a": 4.594, "c": 7.778}, "sites": [["Ce", "2a", 0, 0, 0], ["Cu", "2b", "1/3", "2/3", 0.2006], ["Sn", "2b", "1/3", "2/3", 0.7661]], "relaxed_in": "r²SCAN", "starting_structure": "a calculated one from the Materials Project"}, "values": {"band_gap_eV": 0.0}, "ground_state": {"method": "r²SCAN", "program": "dft", "energy_above_hull_meV_per_atom": 0, "band_gap_eV": 0.0, "band_gap_with_spin_orbit_eV": 0.0, "magnetic_order": "antiferromagnetic"}, "run_times": {"this_property": ["HSE06 single point with band energies, 2 runs (12 atoms, 54 k-points, bands at 9 k-points, spin-polarised): 14 to 19 min each on 16 vCPUs (AMD EPYC).", "PBEsol+U single point, 2 runs (12 atoms, 8 k-points, spin-polarised): 21 to 55 s each on 4 vCPUs (AMD EPYC).", "PBEsol+U search for the lowest filling of the orbitals (12 atoms, 8 k-points, spin-polarised, light settings): 69 s on 4 vCPUs (AMD EPYC).", "Together these used 8.8 vCPU-hours."]}}